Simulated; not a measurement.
{"formula": "Sr3ScSn2O9", "space_group": "P-3m1", "property": "magnetocrystalline anisotropy and orbital moments", "method": {"name": "r²SCAN with spin–orbit coupling, by second variation with a local stand-in for r²SCAN's exchange–correlation kernel in the spins' response", "program": "dft", "known_error": "On 20 ferromagnetic metals in our tests, given their measured structures and orders, it had the measured easy direction for 15 and the anisotropy constant within a factor of two for 10, but another order can reverse its sign."}, "notes": ["These values belong to the calculated collinear order, which may well not be the real one, and another order would have others.", "The finest k-mesh has 1,944 points, with 118 empty bands and a smearing of 0.1 eV.", "An element's sites are numbered as they come in the structure.", "The remaining notes are on the crystal's structure and ground state.", "r²SCAN can give a metal moments that are too large, or that the real one lacks, and can choose the wrong order."], "caution": "The crystal's structure or ground state is in some doubt; see the notes after the results.", "values": {"anisotropy_constant_MJ_per_m3": null}, "structure": {"cell": {"a": 5.767, "c": 7.064}, "sites": [["Sr", "1a", 0, 0, 0], ["Sr", "2d", "1/3", "2/3", 0.3392], ["Sc", "1b", 0, 0, 0.5], ["Sn", "2d", "1/3", "2/3", 0.8332], ["O", "3e", 0.5, 0, 0], ["O", "6i", 0.1679, 0.8321, 0.6686]], "relaxed_in": "r²SCAN", "starting_structure": "a calculated one from the Alexandria database"}, "ground_state": {"method": "r²SCAN", "program": "dft", "energy_above_hull_meV_per_atom": 61, "magnetic_order": "ferromagnetic", "kind_of_order_is_decided_in_this_method": false}, "notes_on_the_results": {"notes": ["None of the figures below is given as a value, since it is an oxide or a halide that comes out as a metal, which is often false and then spoils the anisotropy.", "Spin–orbit coupling is added to the collinear state by second variation. In r²SCAN the spin moments within atomic spheres are O1 0.07, O2 0.12 μB. The net spin moment gives μ₀M = 0.05 T.", "The easy axis comes out as c. Spins at right angles to it, along a, cost 0.0009 meV per magnetic atom more, so K = 0.0062 MJ/m³, to within about 0.0006 from the k-points and their smearing.", "Orbital moments within atomic spheres are all under 0.002 μB.", "The remaining notes are on the crystal's structure and ground state.", "The magnetic order is undecided, since the lowest states are too close to rank with confidence.", "The ground state's Fermi level lies about 0.3 eV below a gap of about 3.8 eV, with 1 hole between them for every 15 atoms. The crystal's carriers and moments are those of holes in its anions' p bands. A functional without exact exchange spreads such holes too far, and so can a hybrid on the same symmetric structure. A real crystal would probably trap them, on single anions or in bonds between two, and not be a magnetic metal."]}, "run_times": {"this_property": ["r²SCAN single point with force-theorem magnetic anisotropy, 2 runs (15 atoms, 243 k-points, spin-polarised): 30 s and 73 s (1,944-point k-mesh for the non-self-consistent bands) on 16 vCPUs (AMD EPYC).", "pymatgen, Ewald sums of magnetic dipoles: 1 s on 4 vCPUs (AMD EPYC).", "Together these used 28 vCPU-minutes."]}}